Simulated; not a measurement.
{"formula": "Ca3Al2As4", "space_group": "C2/c", "property": "point defect", "of": {"defect": "interstitial H"}, "method": {"name": "r²SCAN supercell at one k-point, searched from several starting structures in PBEsol, corrected for its size, and set against HSE06's band edges", "program": "VASP 6.6.1, with our DFT code for the band edges and the permittivity, and pydefect 0.10.1 for the correction", "known_error": "Hydrogen's levels were 0.07 eV from measured ones on average in eight semiconductors; formation energies were 0.5 eV off for Schottky and Frenkel pairs, nearly all in halides, and a like calculation of neutral oxygen vacancies was 0.8 eV off."}, "notes": ["H₂ is taken as no richer than at 1000 K and 1 bar, and all else is at 0 K.", "Only its likeliest places were calculated, so a lower one may have been missed. Only the nearest neighbours are listed, so longer bonds may be left out.", "The remaining notes are on the crystal's structure and ground state.", "The gap in r²SCAN is typically 20 to 30% too narrow, by our tests."], "caution": "Some of these results are doubtful; see the notes after them.", "structure": {"cell": {"a": 12.982, "b": 10.108, "c": 6.636, "beta": 90.79}, "sites": [["Ca", "4e", 0, 0.0988, 0.25], ["Ca", "8f", 0.1214, 0.372, 0.9758], ["Al", "8f", 0.2038, 0.1241, 0.5891], ["As", "8f", 0.1115, 0.3294, 0.4763], ["As", "8f", 0.1544, 0.088, 0.9381]], "relaxed_in": "r²SCAN", "starting_structure": "a calculated one from the Materials Project"}, "values": {"host_band_gap_eV": 1.73, "stable_charges": [1, -1], "transition_levels": [{"charges": "+1/-1", "above_valence_band_eV": 0.36, "below_conduction_band_eV": 1.37}], "formation_energy_with_fermi_level_at_valence_band_top_eV": {"+1": 1.07, "-1": 1.78}, "formation_energy_with_fermi_level_in_mid_gap_eV": 0.92, "growth_for_these_energies": {"favours_the_defect": "most", "chemical_potentials_from_elements_at_0_K_eV": {"H": -0.71}, "in_equilibrium_with": ["H₂ gas at 1000 K and 1 bar"]}}, "ground_state": {"method": "r²SCAN", "program": "our DFT code", "energy_above_hull_meV_per_atom": 0, "magnetic_order": "none"}, "notes_on_the_results": {"notes": ["Charges from +1 to −1 were calculated, in a supercell of 54 atoms whose images lie 10.1 Å apart. There, at one mean-value k-point, away from Γ, VASP relaxed a range of defect structures with PBEsol, and then, with r²SCAN, the best at each charge that the defect held. A relaxation stops, often at its first step in the second functional, once it is predicted to gain under 4 meV more in the first or 8 meV in the second, and that gain is counted. One that runs out of steps may have up to 50 meV left. The size correction (after Kumagai and Oba) uses a static permittivity of 14 to 24 by axis.", "Aligned by the mean electrostatic potential, HSE06's valence-band top lies 0.18 eV below r²SCAN's, and its conduction-band bottom 0.11 eV above r²SCAN's, whose gap is 1.44 eV with the supercell's settings. Unless it is said below, a deep level stays put while those edges move, so its depth changes by that edge's shift.", "The level (+1/−1) takes more than one electron at once (negative U), and there the charge 0 lies 0.34 eV higher by a hydrogen-like estimate.", "At a charge of +1, it has 1 As at 1.57 Å. At a charge of −1, it has 4 Ca at 2.27 to 2.38 Å.", "The best structure at a charge of −1 came from the search for a trapped hole, one of whose distortions stays when the hole is taken out. That search was then made again. Each of those new best structures, as PBEsol had it, was also relaxed at the charges beside its own, which gave no clearly lower state in which the defect holds its charge. Such a structure was kept in place of the first search's only if r²SCAN put it over 0.05 eV lower, both with and without the size correction and the band edges' moves.", "Another form of this crystal is 4 meV per atom lower, so this one may be unstable to a distortion that this supercell can't hold."]}, "run_times": {"this_property": ["Our DFT code, r²SCAN single point (18 atoms, 24 k-points): 9 s on 4 vCPUs (AMD EPYC).", "Our DFT code, HSE06 single point with band energies (18 atoms, 36 k-points, bands at 1 k-point): 2.3 min on 32 vCPUs (AMD EPYC).", "Our DFT code, r²SCAN single point with band energies (18 atoms, 50 k-points, bands at 4 k-points): 15 s on 4 vCPUs (AMD EPYC).", "Our DFT code, r²SCAN DFPT Γ-point phonons, permittivity and Born charges with their ground state (18 atoms, 54 k-points, further k-points of its own for the field's response): 3.0 min on 16 vCPUs (AMD EPYC).", "pydefect, finite-size charge corrections, 21 runs: 2 to 3 s each on 4 vCPUs, summing to 47 s.", "Its runs, timed or not, include those on the perfect crystal, and any on an element, but not those behind its hull of competing phases."]}}